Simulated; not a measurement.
{"formula": "Li5CoN2Br", "space_group": "P4/mmm", "property": "magnetic ground state among collinear orders", "method": {"name": "r²SCAN", "program": "dft", "known_error": "On insulators without a U in our tests, it told rightly whether a magnet has a net moment or is an antiferromagnet in 124 of 135, missed measured ordered moments by 0.4 μB on average, and gave an order to 9 of 22 that really have none. Its competing phases and elements may have used any of our builds. Put on one zero, their energies agreed within 0.13 meV per atom in nine of ten, but about one magnetic run in fifty ended in another state."}, "notes": ["The moments are spins alone, and a site's is that within a sphere whose radius is about 0.4 of its atom's shortest bond.", "r²SCAN puts the magnetic metals Cr, Fe and Co too low in energy beside many of their compounds, so this crystal's energy above the hull may be too high."], "caution": "Some of these results are doubtful; see the notes after them.", "values": {"magnetic_order": "antiferromagnetic", "kind_of_order_is_decided_in_this_method": true, "net_moment_μB_per_formula_unit": 0.0, "site_moments_μB": {"Co": [2.16, -2.16], "N": [0.23, -0.23]}, "list_of_orders": [{"order": "the ground state's order (spins opposed in all of the Co–Co pairs at 4.07 Å and all at 7.64 Å)", "energy_meV_per_magnetic_atom": -24}, {"order": "spins opposed in all of the Co–Co pairs at 4.07 Å and none at 7.64 Å", "energy_meV_per_magnetic_atom": -22}, {"order": "spins opposed in half of the Co–Co pairs at 4.07 Å and none at 7.64 Å", "energy_meV_per_magnetic_atom": -13.7}, {"order": "spins opposed in none of the Co–Co pairs at 4.07 Å and all at 7.64 Å", "energy_meV_per_magnetic_atom": -3.7}, {"order": "parallel spins", "energy_meV_per_magnetic_atom": 0}]}, "structure": {"cell": {"a": 4.071, "c": 7.641}, "sites": [["Li", "1a", 0, 0, 0], ["Li", "4i", 0, 0.5, 0.2598], ["Co", "1b", 0, 0, 0.5], ["N", "2g", 0, 0, 0.2685], ["Br", "1c", 0.5, 0.5, 0]], "relaxed_in": "r²SCAN", "starting_structure": "a calculated one from the Alexandria database"}, "ground_state": {"method": "r²SCAN", "program": "dft", "energy_above_hull_meV_per_atom": 6}, "notes_on_the_results": {"notes": ["By their coarse meshes of k-points, the list's energies can be several meV off.", "Spins are opposed in all of the Co–Co pairs at 4.07 Å and in none at 5.76 Å. The spins form alternating (111) layers, 2.7 Å apart.", "This is the lowest state found from 19 collinear starts. The list's distances and energies, per Co, are from rougher runs with fewer k-points, on one structure close to the final one. With the two compared states relaxed and with the full k-points, this state lies 16.8 meV per Co below parallel spins.", "Without a U, the gap in r²SCAN of a compound with moments on an open d shell can be several times too narrow."]}}